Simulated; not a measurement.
{"formula": "C4H6N4", "space_group": "C2/c", "property": "orbital make-up of the electronic states", "method": {"name": "r²SCAN+rVV10, with Löwdin's projections of the states", "program": "our DFT code", "known_error": "In our tests on 61 crystals, our DFT code and VASP agreed within 0.05 eV on a centre and 1 point on a share nine times in ten, but another choice of orbitals often changes a share by 10 to 60% of itself, and typically moves a centre by 0.1 eV, or by 0.3 for an early metal's d and 0.7 for a metal's p."}, "notes": ["Our DFT code projects the states on free atoms' orbitals, made orthogonal by Löwdin's method, and our own script averages over energy, so counts and shares are approximate.", "A shell's centre is the mean energy of the middle 80% of its filled states, over all its element's atoms, and its marks are the means around their 10% and 90% points. Its count includes its share of the bonds, so a formally empty shell has one too.", "What a shell has below the lowest energy that is counted, as in the 2s bands of N, O and F, is left out, so its count can be short.", "Energies are from the valence-band top, and states are counted down to −12 eV. A shell may have gaps between its marks, so its centre is a mean and needn't be a level. Weight in a distant band can pull a mark far out, and the centre too.", "The shares of the highest filled and the lowest empty state are means over any states that are degenerate with them. Those within 0.3 eV can differ, since a flatter band nearby can outweigh that state.", "The rest of the states lies in shells that aren't named, such as most elements' outer s, or in no orbital, as between the atoms.", "The remaining notes are on the crystal's structure and ground state.", "In a crystal of molecules, the gap in r²SCAN+rVV10 was typically 35 to 45% narrower than by G₀W₀ in our tests."], "values": {"filled_shells": {"C 2p": {"electrons_per_atom": 2.4, "centre_eV": -5.74, "lower_mark_eV": -9.2, "upper_mark_eV": -1.9}, "H 1s": {"electrons_per_atom": 0.5, "centre_eV": -7.21, "lower_mark_eV": -9.8, "upper_mark_eV": -5.0}, "N 2p": {"electrons_per_atom": 3.7, "centre_eV": -5.07, "lower_mark_eV": -9.8, "upper_mark_eV": -0.8}}, "shares_within_0.3_eV_of_the_valence_band_top_percent": {"N 2p": 79, "C 2p": 17, "the rest": 3}, "shares_within_0.3_eV_of_the_conduction_band_bottom_percent": {"C 2p": 55, "N 2p": 38, "H 1s": 2, "the rest": 5}, "shares_of_the_highest_filled_state_percent": {"N 2p": 83, "C 2p": 14, "the rest": 3}, "shares_of_the_lowest_empty_state_percent": {"C 2p": 56, "N 2p": 36, "H 1s": 2, "the rest": 6}}, "structure": {"cell": {"a": 7.491, "b": 14.616, "c": 8.874, "beta": 103.96}, "sites": [["C", "8f", 0.0336, 0.2123, 0.3282], ["C", "8f", 0.0511, 0.4617, 0.8243], ["C", "8f", 0.064, 0.1269, 0.4054], ["C", "8f", 0.1035, 0.3763, 0.8975], ["H", "8f", 0.062, 0.2756, 0.3931], ["H", "8f", 0.0942, 0.4748, 0.3854], ["H", "8f", 0.0964, 0.0639, 0.6102], ["H", "8f", 0.1031, 0.1798, 0.6186], ["H", "8f", 0.2235, 0.0688, 0.9134], ["H", "8f", 0.2279, 0.1854, 0.9144], ["N", "8f", 0.0313, 0.0485, 0.3279], ["N", "8f", 0.0523, 0.2978, 0.8239], ["N", "8f", 0.1324, 0.1229, 0.5634], ["N", "8f", 0.2031, 0.3737, 0.0485]], "relaxed_in": "r²SCAN+rVV10", "starting_structure": "a measured one from the Crystallography Open Database"}, "ground_state": {"method": "r²SCAN+rVV10", "program": "our DFT code", "energy_above_hull_meV_per_atom": 179, "magnetic_order": "none"}, "notes_on_the_results": {"notes": ["The remaining notes are on the crystal's structure and ground state.", "Its volume ends 6% smaller than in the measured structure from which it began. The calculation leaves out thermal and zero-point expansion."]}, "run_times": {"this_property": ["Our DFT code, r²SCAN+rVV10 single point with density of states (56 atoms, 48 k-points, 567-point k-mesh for the density of states): 2.1 min on 16 vCPUs (Intel Xeon)."]}}